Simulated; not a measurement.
{"formula": "FePd6Au2", "space_group": "C2/m", "property": "orbital make-up of the electronic states", "method": {"name": "r²SCAN, with Löwdin's projections of the states", "program": "our DFT code", "known_error": "In our tests on 61 crystals, our DFT code and VASP agreed within 0.05 eV on a centre and 1 point on a share nine times in ten, but another choice of orbitals often changes a share by 10 to 60% of itself, and typically moves a centre by 0.1 eV, or by 0.3 for an early metal's d and 0.7 for a metal's p."}, "notes": ["Our DFT code projects the states on free atoms' orbitals, made orthogonal by Löwdin's method, and our own script averages over energy, so counts and shares are approximate.", "A shell's centre is the mean energy of the middle 80% of its filled states, over all its element's atoms, and its marks are the means around their 10% and 90% points. Its count includes its share of the bonds, so a formally empty shell has one too.", "Energies are from the Fermi level, and states are counted down to −12 eV. A shell may have gaps between its marks, so its centre is a mean and needn't be a level. Weight in a distant band can pull a mark far out, and the centre too.", "Densities of states are of both spins, and are converged to about 5%, except beside narrow peaks and in dips. Those at the Fermi level are averaged over about 0.1 eV, so beside a steep edge they take in its tail.", "The rest of the states lies in shells that aren't named, such as most elements' outer s, or in no orbital, as between the atoms. Most metals' empty p shells aren't projected on, so their neighbours' counts and shares take in part of that weight.", "These states are calculated without spin–orbit coupling, which would split Au 5d.", "The remaining notes are on the crystal's structure and ground state.", "r²SCAN puts the magnetic metals Cr, Fe and Co too low in energy beside many of their compounds, so one that has been made can seem unstable, most of all where that element is among its competing phases.", "r²SCAN can give a metal moments that are too large, or that the real one lacks, and can choose the wrong order."], "values": {"filled_shells": {"Fe 3d": {"electrons_per_atom": 6.3, "centre_eV": -4.13, "lower_mark_eV": -5.8, "upper_mark_eV": -1.3}, "Pd 4d": {"electrons_per_atom": 9.3, "centre_eV": -2.5, "lower_mark_eV": -4.9, "upper_mark_eV": -0.7}, "Au 5d": {"electrons_per_atom": 9.7, "centre_eV": -4.38, "lower_mark_eV": -5.7, "upper_mark_eV": -1.6}}, "states_at_the_fermi_level_per_eV_per_atom": 0.56, "mean_states_per_eV_per_atom_in_ranges_from_the_fermi_level": {"−1.5 to 0 eV": 1.43, "−0.3 to 0 eV": 0.75, "0 to 0.3 eV": 0.59, "0 to 1.5 eV": 0.57}, "shares_at_the_fermi_level_percent": {"Pd 4d": 69, "Fe 3d": 10, "Au 5d": 5, "the rest": 16}, "states_at_the_fermi_level_per_eV_per_atom_of_its_element": {"Fe 3d": 0.49, "Pd 4d": 0.58, "Au 5d": 0.13}}, "structure": {"cell": {"a": 8.744, "b": 3.96, "c": 8.309, "beta": 107.43}, "sites": [["Fe", "2a", 0, 0, 0], ["Pd", "4i", 0.0005, 0, 0.6722], ["Pd", "4i", 0.3346, 0, 0.1074], ["Pd", "4i", 0.335, 0, 0.4446], ["Au", "4i", 0.3343, 0, 0.7793]], "relaxed_in": "r²SCAN", "starting_structure": "a calculated one from the Alexandria database"}, "ground_state": {"method": "r²SCAN", "program": "our DFT code", "energy_above_hull_meV_per_atom": 19, "magnetic_order": "ferromagnetic"}, "notes_on_the_results": {"notes": ["Within 1.5 eV of the Fermi level the density of states, per eV and atom and averaged over about 0.1 eV, is highest (1.81) at −0.75 eV. Within 1.5 eV of the Fermi level it is lowest (0.30) at the upper end of that range."]}, "run_times": {"this_property": ["Our DFT code, r²SCAN single point with density of states (9 atoms, 500 k-points, 2,916-point k-mesh for the density of states, spin-polarised): 1.8 min on 16 vCPUs (AMD EPYC)."]}}